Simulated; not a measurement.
{"formula": "Sr7Zr(BO3)6", "space_group": "R-3", "property": "Seebeck coefficient against doping and temperature", "of": {"carriers": "electrons"}, "method": {"name": "Boltzmann equation at a constant relaxation time, on HSE06's bands with spin–orbit coupling, as our own script fitted them to its levels and r²SCAN's", "program": "The DFT code and BoltzTraP2 26.3.1", "known_error": "In our only tests with gaps over 1 eV in r²SCAN, on three oxides and TiCoSb, whose gaps reach 2.2 eV, it fell short of all 14 measured coefficients, typically by a third."}, "notes": ["BoltzTraP2 interpolated the bands from 48 k-points that symmetry leaves distinct, and misses further points near the edges by about 2 meV.", "Each mass is that of one parabolic band with as many electrons and the same conductivity or Seebeck coefficient.", "The values without an axis are for grains of all orientations side by side.", "While one sign of carrier conducts, the coefficient depends on how the relaxation time changes with energy, and not on its length. The second set of values has scattering in proportion to the density of states, which in doped crystals missed measurements by more, nearly always falling short, and sometimes had the wrong sign.", "The highest power factor is sought among the dopings of 10¹⁷ to 10²¹ per cm³ that give the coefficient the carriers' own sign, and leave the Fermi level within 0.5 eV of the gap.", "Doping only moves the Fermi level in the static crystal's bands, which is crude at 10²¹ per cm³. Phonon drag and polarons are left out, and whether the crystal can be so doped or so heated isn't calculated.", "The remaining notes are on the crystal's structure and ground state.", "The gap in r²SCAN is typically 20 to 30% too narrow, by our tests."], "structure": {"cell": {"a": 12.511, "c": 9.448}, "sites": [["Sr", "3a", 0, 0, 0], ["Sr", "18f", 0.0415, 0.4618, 0.3177], ["Zr", "3b", 0, 0, 0.5], ["B", "18f", 0.055, 0.1997, 0.2426], ["O", "18f", 0.0093, 0.7441, 0.7973], ["O", "18f", 0.0423, 0.1575, 0.3837], ["O", "18f", 0.0501, 0.8678, 0.1564]], "relaxed_in": "r²SCAN", "starting_structure": "a calculated one from the Materials Cloud three-dimensional crystals database, as copied in the data set Massive Atomic Diversity"}, "values": {"net_doping_per_cm3": [1e+18, 1e+19, 1e+20, 1e+21], "seebeck_coefficient_microvolt_per_K": {"300 K": [-512, -316, -140, -29], "600 K": [-628, -430, -238, -77], "900 K": [-696, -498, -301, -116]}, "seebeck_coefficient_with_scattering_by_density_of_states_microvolt_per_K": {"300 K": [-444, -249, -74, 60], "600 K": [-558, -360, -167, 7], "900 K": [-632, -434, -237, -46]}, "seebeck_coefficient_by_axis_microvolt_per_K": {"a": {"300 K": [-512, -317, -141, -31], "600 K": [-629, -431, -239, -78], "900 K": [-696, -498, -302, -117]}, "c": {"300 K": [-511, -315, -138, -22], "600 K": [-625, -427, -235, -74], "900 K": [-694, -496, -299, -116]}}, "conductivity_over_relaxation_time_1e18_per_ohm_m_s": {"300 K": [0.019, 0.18, 1.6, 5.7], "600 K": [0.0085, 0.084, 0.76, 3.9], "900 K": [0.0041, 0.04, 0.38, 2.5]}, "conductivity_over_relaxation_time_by_axis_1e18_per_ohm_m_s": {"a": {"300 K": [0.021, 0.2, 1.7, 6.4], "600 K": [0.0095, 0.094, 0.84, 4.3], "900 K": [0.0045, 0.045, 0.43, 2.8]}, "c": {"300 K": [0.015, 0.15, 1.2, 4.2], "600 K": [0.0066, 0.066, 0.59, 2.9], "900 K": [0.0031, 0.031, 0.29, 1.9]}}, "fermi_level_above_the_conduction_band_bottom_eV": {"300 K": [-0.09, -0.03, 0.04, 0.16], "600 K": [-0.27, -0.15, -0.03, 0.12], "900 K": [-0.49, -0.31, -0.13, 0.06]}, "conductivity_mass_in_electron_masses": {"300 K": [1.5, 1.5, 1.8, 4.9], "600 K": [3.3, 3.3, 3.7, 7.3], "900 K": [6.9, 7.0, 7.4, 11]}, "seebeck_mass_in_electron_masses": {"300 K": [1.2, 1.2, 1.2, 0.96], "600 K": [1.4, 1.4, 1.4, 1.3], "900 K": [1.6, 1.6, 1.6, 1.4]}, "highest_power_factor_over_relaxation_time_1e10_W_per_m_K2_s": {"300 K": 3.1, "600 K": 4.7, "900 K": 4.6}, "doping_at_that_power_factor_per_cm3": {"300 K": 7e+19, "600 K": 2e+20, "900 K": 4e+20}, "seebeck_coefficient_at_that_power_factor_microvolt_per_K": {"300 K": -161, "600 K": -185, "900 K": -197}, "gap_of_these_bands_eV": 5.86}, "ground_state": {"method": "r²SCAN", "program": "dft", "energy_above_hull_meV_per_atom": 0, "magnetic_order": "none"}, "notes_on_the_results": {"notes": ["The bands are r²SCAN's, corrected by a fit to HSE06's own levels at 36 k-points. Near the edges the fit misses a point that is left out of it by about 2 meV, on average.", "The bands have a gap of 5.86 eV, against a gap of 4.69 eV in r²SCAN with spin–orbit coupling.", "Within 0.3 eV of their bottom, the conduction bands have minima at Γ (one valley), at Γ (one valley, 0.21 eV higher) and at Γ (one valley, 0.24 eV higher)."]}, "run_times": {"this_property": ["r²SCAN+SOC single point with band energies, 3 runs (32 atoms, 3×3×3 k-mesh): from 16 s (bands at 6 k-points) to 61 s (bands at 65 k-points) on 16 vCPUs (AMD EPYC), summing to 1.8 min.", "Gaussian-process model of a hybrid's correction to the bands, 3 runs: 1 to 2 s each on 4 vCPUs (AMD EPYC), summing to 5 s.", "HSE06+SOC single point with band energies, 5 runs (32 atoms, 3×3×3 k-mesh, bands at 6 k-points, light settings): 3.9 to 5.1 min each on 16 vCPUs (AMD EPYC), summing to 21 min.", "BoltzTraP2, band interpolation and Boltzmann transport (32 atoms, 21 bands, 48 irreducible k-points): 6 s on 4 vCPUs (AMD EPYC).", "BoltzTraP2, band interpolation and search for valleys (32 atoms, 21 bands, 48 irreducible k-points): 3 s on 4 vCPUs (AMD EPYC).", "Together these used 6.2 vCPU-hours."]}}